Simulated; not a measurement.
{"defect": "a vacancy of O", "place": "8.9 Å from the electrode's outer plane at interface 1, in the orthorhombic Hf₀.₅Zr₀.₅O₂", "stack": "orthorhombic Hf₀.₅Zr₀.₅O₂ between TiN(111) electrodes with 5.6 more O per nm²", "series": ["A vacancy of O (4-fold in the interior), in a stack of orthorhombic Hf₀.₅Zr₀.₅O₂ between TiN(111) electrodes with 5.6 more O per nm², by its depth"], "model": "The clean cell has 374 atoms and an area of 160 Å², with sides of 15.2 and 10.5 Å. It repeats the electrode and the oxide with no vacuum, so it's a shorted capacitor with two interfaces, whose outer planes of metal are 18.1 Å apart. The electrode is 7 atomic planes of rock-salt TiN(111), ending in Ti. It's strained by +1.6% and +1.3% in the plane, to fit the oxide, which has r²SCAN's lattice. The oxide has 9 O atoms beyond its formula for each interface. Its interior is polarised across the layers, from interface 2 towards interface 1, and its planes of Hf and Zr alternate. From interface 1 to 2, its planes of 12 cations have 20, 24, 25, 24, 24, 24 and 21 O atoms before, between and after them. The oxide's first layer at interface 1 is polarised the other way, which makes a head-to-head wall about 5 Å in, with an extra O atom. The learned potential PET-MAD annealed its faces from 2200 K, with springs that kept the electrode whole and the layers from mixing. r²SCAN took the lowest of 3 such stacks, tried 14 local disturbances on it (none of the last round lowered it by over 0.06 eV), and relaxed its atoms and period. It is one model, and a real interface has many structures. The Zr atoms at the head-to-head wall can trap electrons, which then count in the charge state of a defect beside them.", "method": "Plane-wave PAW DFT, with waves that fade out about a cutoff of 510 eV and end at 561, a shifted 2×2×1 k-mesh and 0.2 eV of Gaussian smearing, extrapolated to none. The meta-GGA r²SCAN and the screened hybrid HSE06 each relaxed all the atoms, and the meta-GGA LAK is a single point on r²SCAN's structures. Each functional's last run had a search for lower electronic states, and a free spin unless a note says otherwise. A hybrid gives the oxide the widest gap of these, and is the least suited to the metal. The learned potential PET-MAD relaxed 11 starts at this site. r²SCAN relaxed 2 of the resulting forms and the unrelaxed site, and then the lowest with its ions moved as for a higher and a lower charge. HSE06 began from r²SCAN's lowest, from any near rival of another charge, from the unrelaxed site, and with those moves if a level lay near the Fermi level. Before r²SCAN's lowest form was chosen, another learned potential relaxed 64 distortions of the best so far, which gave no new form to try. The lattice is the clean stack's. Every formation energy includes r²SCAN's step to a 4×4×1 mesh, which is +0.00 eV. The oxide's band edges are its bulk's in the same functional, lined up by the potential at its inner atoms. The cell is neutral, so any charge on the defect comes from the electrodes, whose Fermi level sets it. Every value is for this cell's 6.3 × 10¹³ defects per cm², with no correction to a lone defect. Inside the oxide that density favours smaller charges, lowers a positive defect's levels and raises a negative one's. No value has vibrations or temperature.", "known_errors": "Against 10 measured barriers for electrons, in stacks with stoichiometric interfaces, HSE06 was 1.34 eV off on average (42% of their size), mostly too low. That failed our check, as it did no better between like cases than predicting no change. Against 8 measured barriers for electrons, in stacks with oxidised interfaces, HSE06 was 0.80 eV off on average (25% of their size), mostly too low. That failed our check, as it did no better between like cases than predicting no change. A defect's shift of the barrier had the measured sign in 9 of 9 cases in HSE06, as a median over sites, though 7 of those medians were under 0.1 eV. No formation energy or size of a shift was checked. Where this model's barriers differ from a real gate's, a defect inside the oxide can take another charge there, and its energy differs by about its charge times that. In r²SCAN, doubling the cell's area (at one k-point) lowered the formation energies of charged defects inside the oxide by 0.07 to 0.21 eV in HfO₂ (four cases, averaging 3.5% of their mean size) and by 0.4 to 0.5 eV in SiO₂ (three, 23%). It moved two in amorphous Al₂O₃ by −0.1 and +0.7 eV, the second of which had rebuilt the small cell's glass, and two at an interface by up to 0.06 eV. A harder search, from other random starts, agreed within 0.02 eV in 22 of 23 sampled cases, and lowered one O vacancy in a glass by 1.4 eV (23%). Both used only PET-MAD. Further starts from another learned potential lowered 5 of 50 cases by over 0.1 eV, by a median of 0.4 eV (19%) and up to 4.8, and the method says whether this case had those. No search annealed, so a lower form can still be missed, above all in a glass.", "notes": ["In LAK and r²SCAN the oxide's inner atoms hold a little charge at the Fermi level, in the tails of the electrode's states or in states of their own.", "The clean oxide has filled states of its own in its gap, 1.1 eV under the Fermi level in r²SCAN.", "With a free spin HSE06 makes a false magnet of this electrode (0.19 μB on its average atom), which its values here include."], "conventions": "A formation energy exchanges atoms with O₂ molecules. Edges and peaks count from the Fermi level, and the near atoms' places from the defect, with z rising through the oxide from interface 1 to 2. The barrier runs from the Fermi level to the oxide's conduction edge, and HSE06's is for its own relaxed stack. The bands' shift fades towards a far electrode because the two are shorted. A peak is one in the density of Kohn–Sham states on the oxide's atoms near the defect, between −5 and +2.8 eV, and isn't a charge transition level. An orbital of both spins that lay wholly on those atoms would count as two states. The defect's charge state counts from the clean site, and is inferred from the count of electrons, the spin and the electrode's gain of Bader electrons, where those agree. Other charge states are given if they were found within 0.7 eV in r²SCAN, or 0.35 in HSE06. The electrode's gain is a tenth to four fifths of the charge, since the oxide's polarisation offsets part of it, and its outer layer can take part. The energy of moving this site's O atom elsewhere is the vacancy's formation energy plus that of the O in its new place, in a separate cell with r²SCAN's structure, so the two don't interact. A negative scavenging energy means that the electrode's interior would take it. An O that is added at the interface often takes another's site and pushes that one along it or into the oxide, so its energy depends on this model's structure.", "the_site_in_the_clean_stack_in_r²SCAN": [{"atom": "O244", "bonds_angstrom": ["Hf 2.10", "Zr 2.15", "Hf 2.22", "Zr 2.28"], "bader_charge": -1.37}], "formation_energy_eV": {"HSE06": 6.13, "LAK": 6.26, "r²SCAN": 6.36}, "inferred_charge_state": {"HSE06": "0", "LAK": "0", "r²SCAN": "0"}, "scavenging_energies_eV": {"between the electrode's inner atoms": {"HSE06": 7.21, "LAK": 7.73, "r²SCAN": 7.49}, "in a vacancy of N that the electrode already has": {"HSE06": 1.68, "LAK": 1.42, "r²SCAN": 1.43}}, "electron_barrier_of_the_clean_interface_eV": {"HSE06": 0.48, "LAK": 0.12, "r²SCAN": 0.15}, "agreement_of_the_functionals": {"formation_energy": "the same sign in all, with a spread of 0.23 eV, or 4% of its mean size"}, "relaxed_structure": {"HSE06": {"bonds_angstrom": {"Hf231": {"O211": 2.11, "O254": 2.12, "O217": 2.13, "O218": 2.13, "O207": 2.14, "O247": 2.19}, "Zr270": {"O258": 2.05, "O257": 2.14, "O283": 2.14, "O294": 2.14, "O247": 2.24, "O279": 2.3}, "Hf234": {"O207": 2.05, "O257": 2.07, "O248": 2.08, "O223": 2.08, "O222": 2.12, "O212": 2.28}, "Zr267": {"O253": 2.03, "O291": 2.08, "O279": 2.11, "O248": 2.12, "O256": 2.18, "O284": 2.28}}, "distances_across_the_vacancy_angstrom": {"Zr270–Hf234": {"now": 3.37, "clean": 3.41}, "Hf231–Hf234": {"now": 3.43, "clean": 3.46}, "Hf231–Zr270": {"now": 3.38, "clean": 3.47}, "Hf234–Zr267": {"now": 3.52, "clean": 3.49}, "Zr270–Zr267": {"now": 3.64, "clean": 3.6}, "Hf231–Zr267": {"now": 3.86, "clean": 3.91}}, "largest_move_of_a_host_atom_angstrom": {"within 5 Å": 0.16, "beyond": 0.12}, "near_atoms_angstrom": {"Hf231": [-0.95, -1.32, -1.23], "Zr270": [1.38, -1.06, 1.2], "Hf234": [1.33, 1.24, -1.26], "Zr267": [-1.08, 1.62, 1.27], "O207": [0.02, 0.16, -2.41], "O257": [2.33, 0.71, 0.48], "O279": [0.01, 0.27, 2.48], "O248": [0.28, 2.56, -0.04], "O247": [0.32, -2.62, -0.01], "O253": [-2.6, 0.67, 0.32], "O254": [-2.0, -1.85, 0.55], "O222": [2.44, -0.42, -1.98], "O218": [-2.48, -0.33, -2.34], "O283": [0.34, -2.37, 2.54], "O211": [0.24, -2.48, -2.53], "O258": [3.01, -1.95, 0.32], "O219": [-2.1, 2.27, -1.97], "O212": [0.3, 2.78, -2.59], "O294": [2.38, -0.42, 2.98], "O284": [0.32, 2.92, 2.51], "O256": [-2.04, 3.4, 0.46], "O217": [-2.1, -3.0, -1.87], "O223": [2.88, 2.2, -2.26], "O291": [-2.1, 2.24, 2.98]}}, "r²SCAN": {"bonds_angstrom": {"Hf231": {"O211": 2.11, "O254": 2.12, "O207": 2.13, "O217": 2.13, "O218": 2.13, "O247": 2.2}, "Zr270": {"O258": 2.06, "O283": 2.14, "O257": 2.14, "O294": 2.15, "O247": 2.23, "O279": 2.3}, "Hf234": {"O207": 2.04, "O257": 2.07, "O223": 2.07, "O248": 2.08, "O222": 2.12, "O212": 2.28}, "Zr267": {"O253": 2.04, "O291": 2.1, "O279": 2.11, "O248": 2.12, "O256": 2.19, "O284": 2.28}}, "distances_across_the_vacancy_angstrom": {"Zr270–Hf234": {"now": 3.38, "clean": 3.41}, "Hf231–Hf234": {"now": 3.44, "clean": 3.47}, "Hf231–Zr270": {"now": 3.37, "clean": 3.47}, "Hf234–Zr267": {"now": 3.5, "clean": 3.49}, "Zr270–Zr267": {"now": 3.63, "clean": 3.6}, "Hf231–Zr267": {"now": 3.82, "clean": 3.89}}, "largest_move_of_a_host_atom_angstrom": {"within 5 Å": 0.19, "beyond": 0.06}}}, "electrons": {"HSE06": {"oxide_edges_nearest_the_defect_in_the_clean_stack_eV": {"valence": -4.81, "conduction": 0.75}, "those_edges_as_the_layer_of_defects_shifts_them_eV": {"valence": -4.82, "conduction": 0.75}, "peaks_that_it_adds_in_that_gap": [{"eV": -1.68, "state": "filled", "states_on_the_near_atoms": 1.7, "mostly_on": ["Zr270", "Hf231", "Hf234", "Zr267"]}], "bader_electrons_gained_by_the_electrode": 0.0, "bader_charges": {"Hf231": 2.45, "Zr270": 2.11, "Hf234": 2.6, "Zr267": 2.63}, "their_changes_from_the_clean_stack": {"Hf231": -0.32, "Zr270": -0.63, "Hf234": -0.18, "Zr267": -0.12}, "spin_on_the_near_atoms_muB": 0.0, "shift_of_the_oxide's_bands_eV_by_distance_from_that_interface": {"4 Å": 0.0, "6 Å": 0.0, "9 Å": 0.0, "12 Å": 0.0, "15 Å": 0.0}}, "LAK": {"oxide_edges_nearest_the_defect_in_the_clean_stack_eV": {"valence": -4.15, "conduction": 0.43}, "those_edges_as_the_layer_of_defects_shifts_them_eV": {"valence": -4.15, "conduction": 0.43}, "peaks_that_it_adds_in_that_gap": [{"eV": -1.48, "state": "filled", "states_on_the_near_atoms": 1.7, "mostly_on": ["Zr270", "Hf231", "Hf234", "Zr267"]}], "bader_electrons_gained_by_the_electrode": 0.01, "bader_charges": {"Hf231": 2.45, "Zr270": 2.07, "Hf234": 2.63, "Zr267": 2.61}, "their_changes_from_the_clean_stack": {"Hf231": -0.33, "Zr270": -0.67, "Hf234": -0.15, "Zr267": -0.12}, "spin_on_the_near_atoms_muB": 0.0, "shift_of_the_oxide's_bands_eV_by_distance_from_that_interface": {"4 Å": 0.0, "6 Å": 0.01, "9 Å": 0.0, "12 Å": 0.01, "15 Å": 0.01}}, "r²SCAN": {"oxide_edges_nearest_the_defect_in_the_clean_stack_eV": {"valence": -4.01, "conduction": 0.44}, "those_edges_as_the_layer_of_defects_shifts_them_eV": {"valence": -4.01, "conduction": 0.44}, "peaks_that_it_adds_in_that_gap": [{"eV": -1.3, "state": "filled", "states_on_the_near_atoms": 1.8, "mostly_on": ["Zr270", "Hf231", "Hf234", "Zr267"]}], "bader_electrons_gained_by_the_electrode": 0.01, "bader_charges": {"Hf231": 2.39, "Zr270": 2.11, "Hf234": 2.56, "Zr267": 2.57}, "their_changes_from_the_clean_stack": {"Hf231": -0.34, "Zr270": -0.59, "Hf234": -0.17, "Zr267": -0.13}, "spin_on_the_near_atoms_muB": 0.0, "shift_of_the_oxide's_bands_eV_by_distance_from_that_interface": {"4 Å": 0.0, "6 Å": 0.01, "9 Å": 0.0, "12 Å": 0.0, "15 Å": 0.01}}}, "run_times": ["search of the defect's forms with the learned potential PET-MAD, 5 runs (373 to 375 atoms): 249 to 1,255 s each on 16 vCPUs (AMD EPYC, Intel Xeon).", "relaxation with r²SCAN, 17 runs (373 to 375 atoms): 123 to 5,553 s each on 32 vCPUs (AMD EPYC, AMD EPYC 9755, Intel Xeon).", "single point with r²SCAN, 12 runs (373 to 375 atoms): 703 to 2,724 s each on 32 vCPUs (AMD EPYC, AMD EPYC 9755).", "relaxations with a learned potential, and not DFT, 5 runs (373 to 375 atoms): 10 to 17 s each on one shared H100.", "single point with HSE06, 4 runs (374 to 375 atoms): 134 to 2,319 s each on one H200.", "relaxation with HSE06 (374 atoms): 435 s on one H200.", "relaxation with HSE06, 3 runs (373 atoms): 312 to 370 s each on one H100.", "single point with HSE06, 4 runs (373 to 375 atoms): 145 to 649 s each on one H100.", "single point with LAK, 6 runs (373 to 375 atoms): 1,137 to 2,141 s each on 32 vCPUs (AMD EPYC, Intel Xeon).", "survey of an interstitial's places with the learned potential PET-MAD, 2 runs (375 atoms): 281 to 320 s each on 16 vCPUs (AMD EPYC, Intel Xeon).", "single point with PBEsol, 5 runs (373 to 375 atoms): 508 to 1,277 s each on 32 vCPUs (AMD EPYC)."]}